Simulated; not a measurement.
{"formula": "K2Na4Be2O5", "space_group": "P4_2/mnm", "property": "Bader charges", "method": {"name": "r²SCAN, with Bader's analysis of the density", "program": "our DFT code", "known_error": "In our tests on over 100 crystals, our DFT code's and VASP's mean charges of an element differed by 0.01 e in the median, and by about 0.3 e at most, in perchlorates, where our DFT code's match a calculation with all the electrons."}, "notes": ["Sites are numbered by element in the order of the structure's list, and are given only where an element's atoms differ by 0.05 e or more.", "A Bader charge is not an oxidation state: in a salt it's usually smaller, and in an alloy it also counts how the atoms share the space.", "Our own script averages the atoms' charges, and gives any maximum of the density on a bond between two like atoms of a non-metal or metalloid to those atoms.", "The remaining notes are on the crystal's structure and ground state.", "The gap in r²SCAN is typically 20 to 30% too narrow, by our tests."], "values": {"mean_charges_e": {"K": 0.79, "Na": 0.85, "Be": 1.73, "O": -1.68}, "charges_of_unlike_sites_e": {"O1": -1.72, "O2": -1.67}, "mean_basin_volumes_Å3": {"K": 19.2, "Na": 8.6, "Be": 1.7, "O": 19.6}}, "structure": {"cell": {"a": 5.923, "c": 9.948}, "sites": [["K", "4f", 0.32, 0.32, 0], ["Na", "4d", 0, 0.5, 0.25], ["Na", "4e", 0, 0, 0.2256], ["Be", "4g", 0.1873, 0.8127, 0], ["O", "2a", 0, 0, 0], ["O", "8j", 0.2257, 0.2257, 0.3619]], "relaxed_in": "r²SCAN", "starting_structure": "a calculated one from the Materials Project"}, "ground_state": {"method": "r²SCAN", "program": "our DFT code", "energy_above_hull_meV_per_atom": 0, "magnetic_order": "none"}, "run_times": {"this_property": ["Our DFT code, r²SCAN single point with Bader charges (26 atoms, 128 k-points): 26 s on 4 vCPUs (AMD EPYC)."]}}